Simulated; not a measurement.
{"formula": "Fe2RhPt3", "space_group": "Cmmm", "property": "magnetocrystalline anisotropy and orbital moments", "method": {"name": "r²SCAN with spin–orbit coupling, in the projected form, by second variation, summed by tetrahedra", "program": "dft", "known_error": "On 20 ferromagnetic metals in our tests, given their measured structures and orders, it had the measured easy direction for 16 and the anisotropy constant within a factor of two for 10, but another order can reverse its sign. r²SCAN has no unique form for spins that can tilt. On 60 random magnets with small cells, in the DFT code but with smearing, older PAW data and coarser k-meshes, the spin–orbit part in its multicollinear form, which we trust less, differed from the projected form's by a median of 21%, and had the other sign for 6. In the projected form, second variation came within 10% of self-consistent runs for 56 of the 58 of those that had both."}, "notes": ["The anisotropy field is 2K/M, the magnetic hardness is √(K/μ₀M²), and the bound on the energy product is for a coercivity as large as that field.", "With so heavy an element, second variation can be a third off a self-consistent result.", "The anisotropy is for 0 K, and includes the dipolar energy. We haven't tested the orbital moments against measurements.", "An element's sites are numbered as they come in the structure.", "The remaining notes are on the crystal's structure and ground state.", "r²SCAN puts the magnetic metals Cr, Fe and Co too low in energy beside many of their compounds, so one that has been made can seem unstable, most of all where that element is among its competing phases.", "The magnetic orders were compared without spin–orbit coupling, which is strong on Rh, and can change which is lowest.", "r²SCAN can give a metal moments that are too large, or that the real one lacks, and can choose the wrong order."], "values": {"anisotropy_constant_MJ_per_m3": 6.0, "anisotropy_energy_meV_per_magnetic_atom": 1.6, "easy_axis": "c", "hard_axis": "a", "direction_is_clear_of_the_k_point_error": true, "anisotropy_field_T": 13, "magnetic_hardness_parameter": 2.34, "bound_on_the_energy_product_kJ_per_m3": 274, "spin_magnetisation_T": 1.17, "orbital_moments_μB": {"spins along c": {"Fe": 0.074, "Rh": 0.057, "Pt1": 0.073, "Pt2": 0.083}, "spins along b": {"Fe": 0.07, "Rh": 0.043, "Pt1": 0.078, "Pt2": 0.083}}}, "structure": {"cell": {"a": 3.847, "b": 11.552, "c": 3.838}, "sites": [["Fe", "4i", 0, 0.3365, 0], ["Rh", "2a", 0, 0, 0], ["Pt", "2c", 0.5, 0, 0.5], ["Pt", "4j", 0, 0.1683, 0.5]], "relaxed_in": "r²SCAN", "starting_structure": "a calculated one from the Alexandria database"}, "ground_state": {"method": "r²SCAN", "program": "dft", "energy_above_hull_meV_per_atom": 11, "magnetic_order": "ferromagnetic"}, "notes_on_the_results": {"notes": ["Spin–orbit coupling is added to the collinear state by second variation. In r²SCAN the spin moments within atomic spheres are Fe 3.42, Rh 0.82, Pt1 0.41, Pt2 0.42 μB. The magnetic atoms are taken to be those of Fe.", "The easiest direction is c. Spins along b cost 1.60 meV per magnetic atom more, and along a, the hardest, 2.68. The barrier between the first two is K = 6.00 MJ/m³, to within about 0.17 from the k-points and how they are summed.", "In meV per magnetic atom, the energy along b less that along c is made of +1.55 from spin–orbit coupling in second variation with smearing, +0.08 from removing the smearing and −0.03 from the dipolar fields between the atoms (without a sample's shape). Half the change in each element's spin–orbit energy is Fe −0.02, Rh −0.68, Pt +2.13. That splits what two elements cause together equally between them, and would add up to the first part if second order were exact.", "Orbital moments are means over a site's atoms, projected on orthogonalised (Löwdin) atomic orbitals, in second variation, and positive where parallel to the atom's spin.", "The dipolar part is summed over the spin density of the run without spin–orbit coupling. It leaves out each atom's field on itself, taking an atom to be all the points that lie nearest to it. With touching spheres as the atoms, it would be −0.02 meV per magnetic atom, in place of −0.03.", "In its projected form, r²SCAN sees the spin density only along the direction that is being tested, so a tilt of the spins away from that direction has no exchange field.", "The finest k-mesh has 16,200 points. The directions' energies are summed on it by tetrahedra, which have no smearing but converge more slowly with the k-mesh. The density, the spin and orbital moments and the elements' shares have a Gaussian smearing of 0.1 eV. The PAW data and the cutoff, of 627 eV, are the defaults of the DFT code."]}, "run_times": {"this_property": ["r²SCAN single point (6 atoms, 600 k-points, spin-polarised): 34 s on 4 vCPUs (Intel Xeon).", "NumPy and SciPy, dipolar sum over the spin density: 3 s on 4 vCPUs (Intel Xeon).", "r²SCAN single point with force-theorem magnetic anisotropy, continued from the converged state, 2 runs (6 atoms, 600 k-points, spin-polarised): 5.0 min (4,800-point k-mesh for the non-self-consistent bands) and 11 min (16,200-point k-mesh for the non-self-consistent bands) on 4 vCPUs (Intel Xeon).", "Together these used 67 vCPU-minutes."]}}